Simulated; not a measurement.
{"subject": "Segregation of Cu in place of Al to the coincidence interface of Al-terminated θ-CuAl2(001) with Ta-terminated WC-type TaN(0001)", "series": ["Guests in place of Al at the coincidence interface of Al-terminated θ-CuAl2(001) with Ta-terminated WC-type TaN(0001), in which the guest changes", "Cu in place of Al at the interfaces of CuAl2 (θ phase), in which the other material or the faces that meet changes"], "method": "Plane-wave PAW r²SCAN, at a cutoff of 510 eV, with no spin–orbit coupling, zero-point energy or entropy. The periodic cell has 198 sites and one guest for every 1.08 nm² of the interface, 8.5 Å from its images. Its size is fixed, and its second interface, whose atoms are held, is 13.0 Å away across the CuAl2. The learned potential PET-MAD proposed forms at the interface from 83 starts. r²SCAN relaxed 7 of those forms, mostly the likeliest to be lowest. The perfect crystal, in a cell of 96 sites, was searched likewise. A guest beside a vacancy wasn't tried, and a large one may lie lower there. Nor was it tried on the sites of the TaN or inside that, where it may lie lower. Relaxations ran to 0.015 eV/Å, looser than the program's default, on 4 k-points with a Gaussian smearing of 0.25 eV. Each energy is a single point on 22 k-points, at a smearing of 0.15 eV, with a search for lower electronic states, extrapolated to no smearing. In those the program solves a few k-points and interpolates to the rest, which isn't its default, and the search's trials take a coarser mesh. The other cells' meshes are about as dense. The other methods are such single points on r²SCAN's lowest structures, scaled to their own volume of CuAl2: PBEsol (480 eV, lengths × 1.0011) and RPBE (480 eV, lengths × 1.0199). Neighbours are an element's atoms up to 1.25 times as far as its nearest. A Bader charge is left out where the program warned that the basins are ill-defined. A segregation energy is a form's energy less that of the guest's lowest form in the perfect crystal, so a negative one means that the interface binds it. Whether the guest would dissolve or precipitate isn't tested.", "known_errors": "In our tests on 6 cases at interfaces, twice the area moved the lowest segregation energy by 0.04 eV on average (8% of the mean size, and at most 0.11 eV), and the change in the work of separation by 0.07 eV on average (8% of the mean size, and at most 0.18 eV). Harder searches on other potentials found a form over 0.05 eV lower, in the bulk or at the interface, in none of 20 random cases, and on the faces in 4 of 20. None of those tests had a compound wire or SiO2. ", "lab_check": "Too few measurements could be compared to pass or fail our segregation energies at interfaces. Against the only one, a loosely measured enthalpy at Al's interface with Al₂O₃, r²SCAN bound the guest too weakly, by 57% of the measured size.", "clean_interface": {"method": "r²SCAN", "surface_cells_of_wire_and_partner": [3, 15], "angle_between_their_shortest_lattice_vectors_deg": 15.0, "wire_strain_percent": 0, "partner_principal_strains_percent": [0.1, -3.7], "wire_thickness_A": 13.0, "partner_thickness_A": 11.0, "wire_atoms_in_a_full_layer": 18, "wire_atoms_added_at_the_interface": 3, "wires_outer_layers": [{"atoms": 15, "spacing_from_the_partners_first_layer_A": 2.29}], "pairs_across_the_interface": {"Al-N": {"shortest_A": 3.65}, "Al-Ta": {"shortest_A": 2.73, "within_3.49_A": {"pairs_per_nm2": 41.7, "mean_A": 2.83}}, "Cu-Ta": {"shortest_A": 4.0}}, "work_of_separation_J_m2": 4.26, "parted_face": "The faces keep the interface's own arrangement or number of atoms, so they aren't both perfect.", "work_of_adhesion_against_a_perfect_face_J_m2": 3.75, "work_of_parting_one_layer_within_the_wire_J_m2": 2.36, "found_by": "learned potentials' searches over translations and the number of the wire's formula units, with the lowest forms relaxed in r²SCAN. The orientation and termination were chosen, and the interface was kept sharp.", "antisites": "Unlike atoms of the wire have changed places beside the clean interface, so some may lie on the other element's sites. Sites here are named by their atoms in the clean cell. So a guest or vacancy in such an atom's place is really on the other sublattice, and its binding includes that antisite's removal, while the other element in its place restores the crystal's order."}, "in_the_perfect_crystal": [{"form": "in place of Al", "r²SCAN": {"site_without_the_guest": {"neighbours": "4 Cu at a mean 2.56 Å and 11 Al at a mean 3.04 Å", "Voronoi_volume_A3": 15.6}, "guest_to_neighbours_A": {"Cu": [2.57, 2.57, 2.57, 2.57], "Al": [2.62, 2.72, 2.73, 3.05, 3.06, 3.06, 3.06, 3.12, 3.12, 3.21, 3.21]}, "guest_Voronoi_volume_A3": 15.1, "largest_move_of_the_host_A": 0.12, "guest_Bader_charge_e": -0.35}}], "at_the_interface": [{"form": "in place of Al, 3.5 Å from the plane (the tightest site)", "such_places_per_nm2": 0.93, "r²SCAN": {"site_without_the_guest": {"neighbours": "5 Cu at a mean 2.60 Å and 6 Al at a mean 2.85 Å", "Voronoi_volume_A3": 15.2}, "guest_to_neighbours_A": {"Cu": [2.46, 2.55, 2.59, 2.66, 2.92], "Al": [2.49, 2.56, 2.63, 2.84, 2.99, 3.06]}, "guest_Voronoi_volume_A3": 14.5, "largest_move_of_the_host_A": 0.15, "guest_Bader_charge_e": -0.59, "segregation_energy_eV": -0.51}}, {"form": "in place of Al, 3.6 Å from the plane", "such_places_per_nm2": 0.93, "r²SCAN": {"site_without_the_guest": {"neighbours": "3 Cu at a mean 2.64 Å and 6 Al at a mean 2.85 Å", "Voronoi_volume_A3": 17.6}, "guest_off_that_site_A": 0.32, "guest_to_neighbours_A": {"Al": [2.53, 2.61, 2.62, 2.65, 2.73, 2.75], "Cu": [2.62, 2.68, 2.74]}, "guest_Voronoi_volume_A3": 15.5, "largest_move_of_the_host_A": 0.55, "segregation_energy_eV": -0.39}}, {"form": "in place of Al, 1.1 Å from the plane", "such_places_per_nm2": 0.93, "r²SCAN": {"site_without_the_guest": {"neighbours": "1 Cu at a mean 2.39 Å, 7 Al at a mean 2.87 Å and 3 Ta at a mean 2.76 Å", "Voronoi_volume_A3": 15.7}, "guest_to_neighbours_A": {"Cu": [2.44], "Al": [2.5, 2.64, 2.72, 2.73, 2.77, 2.98, 3.11], "Ta": [2.68, 2.73, 2.78]}, "guest_Voronoi_volume_A3": 14.7, "largest_move_of_the_host_A": 0.21, "guest_Bader_charge_e": -1.05, "segregation_energy_eV": -0.26}}, {"form": "in place of Al, 1.1 Å from the plane", "such_places_per_nm2": 0.93, "r²SCAN": {"site_without_the_guest": {"neighbours": "1 Cu at a mean 2.36 Å, 3 Ta at a mean 2.77 Å and 7 Al at a mean 2.91 Å", "Voronoi_volume_A3": 16.4}, "guest_to_neighbours_A": {"Cu": [2.38], "Al": [2.63, 2.67, 2.73, 2.78, 2.85, 2.95, 3.2], "Ta": [2.65, 2.77, 2.82]}, "guest_Voronoi_volume_A3": 15.1, "largest_move_of_the_host_A": 0.19, "segregation_energy_eV": -0.21}}, {"form": "in place of Al, 1.2 Å from the plane", "such_places_per_nm2": 0.93, "r²SCAN": {"site_without_the_guest": {"neighbours": "9 Al at a mean 2.95 Å, 3 Ta at a mean 2.85 Å, 2 Cu at a mean 3.40 Å and 3 N at a mean 4.41 Å", "Voronoi_volume_A3": 16.9}, "guest_to_neighbours_A": {"Al": [2.63, 2.64, 2.65, 2.8, 2.83, 2.91, 3.06, 3.16], "Ta": [2.78, 2.88, 2.95], "Cu": [3.03]}, "guest_Voronoi_volume_A3": 16.3, "largest_move_of_the_host_A": 0.11, "segregation_energy_eV": -0.13}}, {"form": "in place of Al, 1.2 Å from the plane (the roomiest site)", "such_places_per_nm2": 0.93, "r²SCAN": {"site_without_the_guest": {"neighbours": "1 Cu at a mean 2.76 Å, 7 Al at a mean 2.95 Å and 3 Ta at a mean 2.87 Å", "Voronoi_volume_A3": 18.3}, "guest_to_neighbours_A": {"Al": [2.71, 2.74, 2.78, 2.8, 2.87, 2.9], "Ta": [2.76, 2.8, 2.82], "Cu": [3.03], "N": [3.71, 4.62]}, "guest_Voronoi_volume_A3": 17.7, "largest_move_of_the_host_A": 0.21, "segregation_energy_eV": -0.12}}], "lowest_form": {"segregation_energy_eV": {"r²SCAN": -0.51, "PBEsol": -0.46, "RPBE": -0.41}, "agreement": "The methods agree on the sign. In r²SCAN, PBEsol and RPBE the interface binds the guest. They span 0.10 eV, or 20% of the largest."}, "cohesion": {"method": "The cell is parted between its two materials by 13 Å of vacuum, with a dipole correction, and relaxed. The change in the work of separation is the guest's energy on the faces less that in its lowest form at the interface (Rice and Wang's measure), so a positive one strengthens it and a negative one embrittles it. This is ideal brittle parting, with no plasticity, and it matters only as far as the guest gathers there. r²SCAN relaxed 10 of the potential's forms on the faces. The two materials stay joined at the cell's second interface.", "lab_check": "This sort missed its lab check, of the sign of a guest's effect on adhesion. With the guest in the lowest form that counted on either face, r²SCAN (in some cases r²SCAN+rVV10) had the right sign in 12 of 13 cases where it lowers a measured adhesion, and in 6 of 11 where it raises one (3 of 11 before we found values on oxides' faces unsound, and stopped counting them). With the guest kept on the wire's face those were 9 of 13 and 9 of 11. Most of the measurements are loose, and a bare face can be far more reactive than a real one.", "doubts": ["Some of these results are doubtful; see the notes after them."], "with_the_guest_on_the_face_of_the_wire": {"form": "in place of Al, 1.1 Å beneath the outermost plane of the face of CuAl2, though open to the vacuum", "r²SCAN": {"site_without_the_guest": {"neighbours": "1 Cu at a mean 2.44 Å and 6 Al at a mean 2.70 Å"}, "guest_off_that_site_A": 0.31, "guest_to_neighbours_A": {"Cu": [2.41], "Al": [2.44, 2.45, 2.51, 2.53, 2.68, 2.68]}, "largest_move_of_the_host_A": 0.26, "change_in_work_function_eV": 0.02, "segregation_energy_eV": -1.1}, "change_in_work_of_separation_eV_per_guest": {"r²SCAN": -0.58, "PBEsol": -0.57, "RPBE": -0.61}, "at_this_coverage": {"r²SCAN": {"J_m2": -0.09, "percent_of_the_clean_work": -2.0}}, "agreement": "The methods agree on the sign. In r²SCAN, PBEsol and RPBE it lowers the work of this parting, which may not be the easiest. They span 0.04 eV, or 7% of the largest."}, "with_the_guest_on_the_face_of_the_other_material": "No form there counted, so there's no value, though that parting may be the easier one.", "notes_on_the_results": {"doubts": ["In r²SCAN, on the faces, the cell without the guest is magnetic, which may be an artefact.", "The clean CuAl2 parts more easily within itself, so this isn't where the joint would break, and its own atoms may also gain by staying on the other face.", "So its faces are metastable, and the value of a guest that disturbs them is unsure by up to about 1.5 eV."]}}, "structure": {"about": "The lowest form at the interface, relaxed in r²SCAN, in Å, from the guest outwards. The interface is normal to z.", "cell": [[6.001, 6.001, 0.0], [-12.001, 6.001, 0.0], [-0.927, -0.064, 23.993]], "atoms": "Cu 0.00 0.00 0.00; Cu 1.49 1.15 -1.58; Al -0.77 -0.60 2.30; Cu -1.29 1.88 -1.14; Al 0.96 -2.31 -0.55; Cu -1.29 -2.17 0.57; Al -2.61 -0.07 -0.36; Cu 0.49 2.60 0.32; Al 1.25 1.24 2.23; Cu -1.38 -1.86 -1.78; Al -0.58 0.24 -2.92; Al 3.02 -0.41 -0.20; Al 2.05 -1.49 2.20; Al -1.50 2.13 2.15; Al 2.44 -0.89 -2.84; Al 0.04 -3.51 2.22; Al 2.62 3.20 -0.61; Al -3.51 0.06 2.28; Al 0.56 -2.77 -3.14; Al 0.46 3.12 -2.84; Cu -1.54 3.97 0.40; Cu 1.46 1.13 -4.08; Cu 3.25 -3.18 0.01; Al -2.94 -2.71 2.23; Al 3.98 0.52 2.23; Al -2.53 2.15 -3.20; Ta 0.85 -0.28 4.53; Al 0.37 4.17 2.24; Al -3.61 -1.00 -2.94; Cu -4.60 1.17 0.50; Cu -1.55 -1.83 -4.15; Al -3.62 3.15 -0.73; Cu 1.28 -4.71 0.41; Cu -1.57 4.25 -1.93; Ta -1.95 0.54 4.51; Cu -4.51 1.10 -1.92; Al 3.49 2.10 -3.00; Cu 4.52 -1.85 -1.69; Ta 0.05 2.52 4.53; Ta -1.16 -2.28 4.53; Al 5.00 1.63 -0.65; Cu 1.47 -4.73 -1.89; Al 0.68 -1.03 -5.26; Al 2.81 -4.26 2.25; Al -5.50 -0.90 -0.63; Ta 2.84 1.72 4.52; Al -4.34 2.95 2.18; Ta 1.64 -3.06 4.51; Al 4.76 -2.29 2.17; Al -0.50 2.11 -5.30; Al -2.44 0.18 -5.31; Ta 3.65 -1.08 4.53; Al 3.56 -3.87 -2.95; Al -2.40 5.02 2.32; N -0.76 -0.67 5.98; Al 5.41 0.18 -2.97; Ta -3.96 -1.48 4.51; Cu -1.48 4.21 -4.33; Al 3.47 0.16 -5.17; Ta -2.75 3.33 4.51; N 1.24 1.33 5.99; Cu 4.41 -1.90 -4.17; Cu -4.57 1.04 -4.31; N 2.04 -1.47 5.99; N -1.56 2.14 5.99; Al -0.60 -3.90 -5.24; Cu 1.53 -4.78 -4.29; Al 6.54 -0.86 -0.61; Al 2.28 3.30 -5.31; Ta -4.75 1.33 4.54; Cu 1.39 0.98 -6.49; Al -6.36 0.94 2.20; Al -6.51 2.06 -0.67; Cu -1.37 -1.78 -6.53; N 0.03 -3.47 5.98; N -3.56 0.14 5.98; Al -3.56 5.19 -3.06; Al -5.49 3.17 -3.03; N -2.77 -2.67 5.99; Al 6.77 -0.25 2.22; N 4.03 0.53 5.99; Al -3.70 3.27 -5.30; Ta 5.62 0.92 4.51; N 0.44 4.14 5.98; Al -6.59 0.21 -3.13; Al 2.65 -3.12 -6.14; Ta 4.45 -3.88 4.50; Ta 0.84 -0.27 7.43; Ta -1.96 0.53 7.42; Ta 0.04 2.53 7.42; Ta -1.16 -2.27 7.42; Cu -1.79 3.77 -6.66; N 2.84 -4.26 5.99; N -4.37 2.94 5.98; Cu -4.24 1.34 -6.64; N 4.84 -2.27 5.98; Ta 6.44 -1.88 4.49; N -2.36 4.94 5.98; Ta 2.85 1.73 7.43; Ta -6.74 -0.67 4.52; Cu 4.60 -1.60 -6.58; Ta 1.64 -3.07 7.43; Ta 3.65 -1.07 7.43; Al -5.69 -0.75 -6.07; Al 3.75 1.78 -7.25; Al 6.48 -0.91 -5.20; Al 0.15 -0.60 -8.38; Ta -3.96 -1.47 7.42; Al -0.49 2.11 -8.27; Ta -2.76 3.34 7.42; Al -8.60 0.13 -0.49; Al -2.56 0.02 -8.27; N -6.36 0.94 5.99; Al -6.54 2.13 -5.54; Al 2.98 -0.63 -8.36; Ta -4.76 1.34 7.42; N -0.76 -0.67 8.88; Al 0.17 -3.44 -8.34; Cu 1.85 1.48 -8.73; N 1.25 1.33 8.88; N 6.83 -0.27 5.99; Cu -1.94 -2.31 -8.73; N 2.05 -1.47 8.89; N -1.56 2.14 8.87; Al -3.13 2.64 -8.41; Ta 5.64 0.93 7.43; Ta 4.44 -3.87 7.43; N 0.04 -3.47 8.89; N -3.56 0.14 8.87; Ta 8.43 0.13 4.53; N -2.76 -2.67 8.88; Al -4.43 -2.04 -8.37; Ta 2.44 -5.87 7.43; Cu 7.13 0.92 -6.64; N 4.04 0.53 8.89; Cu -0.90 4.59 -8.63; Cu 3.99 -2.76 -8.55; Cu 2.30 -4.45 -8.55; Cu -5.04 0.44 -8.63; Ta 6.44 -1.87 7.43; Ta -6.76 -0.66 7.42; Al 5.72 -0.20 -8.37; Al -8.58 0.09 -5.61; N 2.84 -4.27 8.89; N -4.36 2.94 8.88; Ta 0.85 -0.27 10.33; N 4.84 -2.27 8.89; N -2.36 4.94 8.88; Ta -1.95 0.53 10.32; Ta 0.05 2.53 10.32; N -5.56 -1.86 8.87; Ta -1.15 -2.27 10.33; Al 6.35 -2.94 -8.17; Ta -1.04 0.60 -10.72; Ta 2.85 1.73 10.35; Ta 1.65 -3.07 10.34; Ta 1.75 -0.21 -10.79; N -6.36 0.94 8.88; Ta -0.23 -2.19 -10.78; Ta 3.65 -1.07 10.35; Al -7.38 0.91 -8.17; Ta -3.95 -1.47 10.32; Ta 0.94 2.63 -10.80; Ta -2.75 3.33 10.33; N 6.84 -0.27 8.89; Ta -3.07 -1.38 -10.80; Ta 2.54 -2.98 -10.74; Ta -1.82 3.37 -10.78; Ta -4.75 1.34 10.33; Ta 3.78 1.78 -10.66; Ta -3.81 1.38 -10.78; Ta 4.57 -1.03 -10.75; Al 8.46 -0.82 -8.18; N -0.77 -0.65 11.76; Ta 5.65 0.93 10.35; Ta 4.45 -3.87 10.36; N 1.26 1.34 11.79; N 2.05 -1.46 11.77; N -1.56 2.13 11.75; Ta 2.45 -5.87 10.36; N 0.04 -3.47 11.77; N -3.54 0.14 11.75; Ta -5.82 -0.63 -10.82; Ta 6.45 -1.87 10.36; Ta -6.76 -0.66 10.31; N -2.76 -2.67 11.79; N 4.05 0.54 11.80; Ta 5.39 -3.82 -10.70; Ta 6.59 0.99 -10.75; Ta 3.38 -5.83 -10.70; N 2.84 -4.26 11.82; N -4.35 2.94 11.78; N -2.35 4.93 11.77; N 4.86 -2.27 11.81; Ta 7.38 -1.82 -10.65; N -5.55 -1.86 11.72; N -6.34 0.94 11.77; N 6.86 -0.28 11.81"}, "run_times": ["relaxations with the learned potential PET-MAD, which propose the guest's sites, 3 runs (96 to 198 atoms): 46 to 892 s each on 16 vCPUs (AMD EPYC, Intel Xeon).", "r²SCAN relaxation, 2 runs (96 atoms): 72 to 94 s each on 8 vCPUs (AMD EPYC).", "r²SCAN single point, with a search for lower electronic states, in the DFT code, 2 runs (96 atoms): 284 to 359 s each on 8 vCPUs (AMD EPYC).", "PBEsol stresses of the perfect crystal, for its lattice, in the DFT code (6 atoms): 51 s on 16 vCPUs (AMD EPYC).", "PBEsol single point, with a search for lower electronic states, in the DFT code, 2 runs (96 atoms): 128 to 186 s each on 8 vCPUs (AMD EPYC, Intel Xeon).", "RPBE stresses of the perfect crystal, for its lattice, in the DFT code (6 atoms): 49 s on 16 vCPUs (AMD EPYC).", "RPBE single point, with a search for lower electronic states, in the DFT code, 2 runs (96 atoms): 137 to 235 s each on 8 vCPUs (AMD EPYC).", "r²SCAN relaxation, 18 runs (198 atoms): 16 to 45 s each on one H100.", "r²SCAN relaxation, 11 runs (198 atoms): 316 to 1,788 s each on 16 vCPUs (AMD EPYC, AMD EPYC 9755, Intel Xeon, Intel Xeon 6975P-C).", "r²SCAN single point, with a search for lower electronic states, in the DFT code, 5 runs (198 atoms): 80 to 444 s each on one H100.", "r²SCAN single point, with a search for lower electronic states, in the DFT code, 5 runs (198 atoms): 1,514 to 4,855 s each on 16 vCPUs (Intel Xeon).", "r²SCAN single point, with a search for lower electronic states, in the DFT code, in which at least one calculation stopped for want of memory: 367 s on 16 vCPUs (Intel Xeon).", "r²SCAN single point, with a search for lower electronic states, in the DFT code (198 atoms): 632 s on 32 vCPUs (AMD EPYC).", "PBEsol single point, with a search for lower electronic states, in the DFT code (198 atoms): 973 s on 16 vCPUs (Intel Xeon).", "PBEsol single point, with a search for lower electronic states, in the DFT code, 4 runs (198 atoms): 44 to 87 s each on one H100.", "RPBE single point, with a search for lower electronic states, in the DFT code (198 atoms): 1,726 s on 16 vCPUs (Intel Xeon).", "RPBE single point, with a search for lower electronic states, in the DFT code, 4 runs (198 atoms): 32 to 198 s each on one H100."]}